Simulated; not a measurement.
{"formula": "C3H7MnNO7", "space_group": "P2_12_12_1", "property": "altermagnetism and spin splitting", "method": {"name": "r²SCAN+U+rVV10 (U = 1.7 eV on Mn)", "program": "dft", "known_error": "Its classing of a given order agreed with a second analysis for all 137 antiferromagnets in our tests, and r²SCAN overstated the largest splitting by 40% in the one metal that we set against photoemission (Yang et al., arXiv:2405.12575)."}, "notes": ["The remaining notes are on the crystal's structure and ground state.", "In our tests on oxides of divalent Mn or Ni, the gap in r²SCAN with a U was mostly too narrow, by up to 1.8 eV.", "r²SCAN+U+rVV10 can choose the wrong magnetic order, or give one to a crystal that really has none."], "structure": {"cell": {"a": 7.762, "b": 7.889, "c": 12.811}, "sites": [["N", "4a", 0.0027, 0.1356, 0.2682], ["H", "4a", 0.02, 0.6454, 0.7068], ["H", "4a", 0.0629, 0.1046, 0.338], ["H", "4a", 0.0858, 0.7321, 0.219], ["H", "4a", 0.0948, 0.174, 0.2132], ["H", "4a", 0.0838, 0.814, 0.0321], ["H", "4a", 0.2005, 0.5343, 0.2894], ["H", "4a", 0.216, 0.665, 0.4847], ["Mn", "4a", 0.0661, 0.9923, 0.588], ["C", "4a", 0.0974, 0.2146, 0.7708], ["C", "4a", 0.191, 0.2993, 0.0461], ["C", "4a", 0.1727, 0.7916, 0.966], ["O", "4a", 0.0425, 0.3595, 0.0438], ["O", "4a", 0.0826, 0.4919, 0.2723], ["O", "4a", 0.1175, 0.3607, 0.8089], ["O", "4a", 0.1351, 0.6797, 0.9008], ["O", "4a", 0.1941, 0.1172, 0.4612], ["O", "4a", 0.2017, 0.1448, 0.7092], ["O", "4a", 0.2433, 0.1975, 0.1156]], "relaxed_in": "r²SCAN+U+rVV10 (U = 1.7 eV on Mn)", "starting_structure": "a measured one from the Crystallography Open Database"}, "values": {"is_altermagnet": true, "largest_spin_moment_within_a_sphere_μB": 4.24, "wave_type": "d", "mean_splitting_in_the_top_1_eV_of_filled_states_eV": 0.007, "mean_splitting_in_the_bottom_1_eV_of_empty_states_eV": 0.008, "largest_splitting_in_those_filled_states_eV": 0.045, "is_clearly_below_other_sorts_of_order": true, "best_other_order_less_best_altermagnet_meV_per_magnetic_atom": 0.5}, "ground_state": {"method": "r²SCAN+U+rVV10", "program": "dft", "energy_above_hull_meV_per_atom": 227, "magnetic_order": "antiferromagnetic"}, "notes_on_the_results": {"notes": ["In the calculated order, spins are opposed in all of the Mn–Mn pairs at 5.82 Å and in all at 5.90 Å. The real crystal's pattern can be another.", "It is an altermagnet, of d-wave type. No translation or inversion takes one spin's atoms to the other's, but a twofold screw rotation does. So the two spins' bands are split, with a sign that changes across two surfaces through Γ. Of the orders that were searched, the best that isn't an altermagnet lies 1.6 meV per Mn higher. That compares the best order of each sort on the structure and k-points of the search's rougher runs, and so leaves out what each gains by relaxing. An order that alternates from cell to cell is no altermagnet. For each of the 7 distinct ways to double the cell, the one that is most like this order was also run, with no atom moved from this order's own relaxed structure. The lowest of those, which alternates across the (001) planes, lies 0.5 meV per Mn higher. The energy that is given for the best other order counts the lowest of the doubled cells too.", "The splittings leave out spin–orbit coupling, and are between each band and the same band of the other spin at its k-point. A mean splitting is over a mesh of 251 k-points that is skewed to keep off the planes where symmetry allows no splitting. The largest splitting found in the top 1 eV of the filled states is 0.045 eV, between −0.19 and −0.15 eV from the valence top, at a point near k = (0.25, 0.25, 0). Bands are paired in order of energy, which understates a splitting where they cross. Here k is in the reciprocal axes of the conventional cell."]}, "run_times": {"this_property": ["r²SCAN+U+rVV10 single point with band energies (76 atoms, 75 k-points, bands at 125 k-points, spin-polarised): 6.3 min on 16 vCPUs (Intel Xeon).", "r²SCAN+U+rVV10 single point, 8 runs (spin-polarised): from 70 s to 1.8 min (both of those: 152 atoms, 16 k-points) on 16 vCPUs (Intel Xeon), summing to 11 min.", "Together these used 4.7 vCPU-hours."]}}